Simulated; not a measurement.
{"material": "Au(111) on AlF₃(01−12) (rhombohedral trifluoride structure)", "family": "metal films on oxides and halides", "design": {"metal": "Au(111)", "substrate": "AlF3(01-12)"}, "interface": "Au(111) on AlF₃(01−12) (rhombohedral trifluoride structure)", "metal_structure": "fcc", "model": "A clean film on a clean face, at 0 K. It is strained to a common cell with at least six of its atoms to a layer, and never to a smaller one or a multiple of that, even where the two lattices match, so it usually meets the face at many different sites. The work of adhesion is the work to part them, or twice the metal's surface energy if that is less. The contact angle follows from it by the Young–Dupré equation.", "method": "r²SCAN+rVV10 with PAW at 450 eV, in the DFT code. The learned potential PET-MAD searched for the face's reconstruction and the film's placing, and DFT relaxed the lowest that it found, with the ceramic's lower half held and the film's outer layers rigid. There is no dipole correction. Each material's crystal and surface energy, and an insulator's band edges, were calculated once beforehand, and aren't among this design's timed runs.", "check_against_measurements": {"summary": "The work of adhesion was compared with published wetting, mostly read at second hand (Harding 1970, Ogino 1973, Li 1992, Gladkikh 2015, and others). Nearly all is of liquid drops, whose works were divided by 0.78, the median ratio of the liquids' measured tensions to the calculated surface energies. On 46 pairs, changes were 0.73 J/m² off, against 0.84 for predicting none, but changes of substrate alone were no better than predicting none, and Fe, Co and Ni on silica came out about 1 J/m² too low. So the least change is supported only for a change of metal. A single contact angle, fitted to all pairs, does better, at 0.60. Pairs that reacted in the laboratory were left out, though some are allowed here, such as Ti on MgO. The angle was not scored, and the height and the barrier are unchecked. Three pairs that were found later, on Y₂O₃ and BaTiO₃, were missed by 0.4 to 0.6 J/m², and leave those figures nearly as they are. Only 16 of the listed crystals were compared, so the rest are unchecked, as are films of Sb, Bi and compounds.", "properties": {"work of adhesion": {"bar": "missed, with an error in a change of 0.73 J/m² where at most 0.45 was allowed, and 73% of signs right where 80% were needed", "least_change_taken_as_resolved": "0.8 J/m²"}}, "failed": {"a work of adhesion's change between two substrates": "an error in a change of 0.68 J/m², against a bar of 0.45 and 0.60 for predicting no change"}}, "warnings": ["This face is polar, so half of its outermost plane was moved to the slab's other side. A real one may be compensated otherwise."], "work_of_adhesion_J_per_m2": 0.29, "work_to_part_J_per_m2": 0.29, "work_to_part_before_sides_relax_J_per_m2": 0.3, "work_to_part_by_PET_MAD_J_per_m2": 0.14, "given_back_as_sides_relax_J_per_m2": {"film": 0.0, "ceramic": 0.0}, "contact_angle_degrees": 139, "metal_surface_energy_J_per_m2": 1.22, "ceramic_surface_energy_mean_of_both_faces_J_per_m2": 1.2, "first_layer_above_highest_ceramic_atom_angstrom": 2.56, "first_layer_to_nearest_ceramic_atom": {"Au–F": {"least_angstrom": 2.79, "mean_angstrom": 3.18, "film_atoms": 10, "film_atoms_near_the_least": 5, "near_means_within_angstrom": 0.35}, "Au–Al": {"least_angstrom": 4.28, "mean_angstrom": 4.5, "film_atoms": 10, "film_atoms_near_the_least": 9, "near_means_within_angstrom": 0.35}}, "in_the_top_angstrom_of_a_cell_of_the_bare_face": "1 F", "area_angstrom2": 72.1, "film_principal_strains": [-0.0039, -0.0063], "angle_as_laid_between_film_shortest_in_plane_bond_and_face_shortest_repeat_degrees": 0.0, "k_mesh": [5, 2, 1], "electron_barrier_with_HSE06_edges_eV": 2.33, "ceramic_HSE06_gap_on_its_mesh_eV": 10.71, "barrier_range_over_the_middle_atoms_eV": 1.2, "barrier_definition": "The bulk's HSE06 conduction edge, lined up on the electrostatic potential at the slab's middle atoms, less the slab's r²SCAN+rVV10 Fermi level. The range is the span of those atoms' line-ups. That span is between single sites of a thin, relaxed slab, and isn't the mean's error. In 173 test designs the innermost atoms alone moved the mean by at most about 0.25 eV.", "bulk_HSE06_and_r2SCAN_edges_seconds_on_16_CPUs": 45, "crystals": ["AlF₃ is indexed in R-3c, with a = 4.802 Å, c = 12.491 Å, as DFT relaxed it. It started from the Crystallography Open Database's entry 1000467, which PET-MAD relaxed first."], "structure_relaxed_by_PET_MAD": {"cell_angstrom": [[0.0, 5.002, 0.0], [-14.405, 0.0, 0.0], [0.0, 0.0, 31.315]], "elements": ["F", "F", "F", "F", "F", "F", "F", "F", "F", "Al", "Al", "Al", "Al", "Al", "Al", "F", "F", "F", "F", "F", "F", "F", "F", "F", "F", "F", "F", "F", "F", "F", "F", "F", "F", "Al", "Al", "Al", "Al", "Al", "Al", "F", "F", "F", "F", "F", "F", "F", "F", "F", "F", "F", "F", "F", "F", "F", "F", "F", "F", "Al", "Al", "Al", "Al", "Al", "Al", "F", "F", "F", "F", "F", "F", "F", "F", "F", "Au", "Au", "Au", "Au", "Au", "Au", "Au", "Au", "Au", "Au", "Au", "Au", "Au", "Au", "Au", "Au", "Au", "Au", "Au", "Au", "Au", "Au", "Au", "Au", "Au", "Au", "Au", "Au", "Au", "Au", "Au", "Au", "Au", "Au", "Au", "Au", "Au", "Au", "Au", "Au"], "positions_angstrom": [[-6.719, 2.199, 5.5], [-1.917, 2.199, 5.5], [-11.52, 2.199, 5.5], [-8.314, 0.629, 6.813], [-3.512, 0.629, 6.813], [-13.115, 0.629, 6.813], [-8.71, 3.173, 6.856], [-3.908, 3.173, 6.856], [-13.511, 3.173, 6.856], [-9.601, 4.584, 7.382], [-4.8, 4.584, 7.382], [-14.403, 4.584, 7.382], [-7.235, 2.1, 7.082], [-2.433, 2.1, 7.082], [-12.036, 2.1, 7.082], [-6.246, 3.596, 7.564], [-1.445, 3.596, 7.564], [-11.048, 3.596, 7.564], [-5.834, 0.99, 7.54], [-1.032, 0.99, 7.54], [-10.636, 0.99, 7.54], [-7.662, 2.004, 8.924], [-2.861, 2.004, 8.924], [-12.464, 2.004, 8.924], [-9.056, 4.514, 9.027], [-4.255, 4.514, 9.027], [-13.858, 4.514, 9.027], [-5.759, 2.928, 10.357], [-0.957, 2.928, 10.357], [-10.56, 2.928, 10.357], [-6.245, 0.427, 10.357], [-1.443, 0.427, 10.357], [-11.046, 0.427, 10.357], [-7.202, 1.911, 10.707], [-2.401, 1.911, 10.707], [-12.004, 1.911, 10.707], [-9.603, 4.412, 10.707], [-4.802, 4.412, 10.707], [0.0, 4.412, 10.707], [-8.163, 3.379, 11.101], [-3.361, 3.379, 11.101], [-12.964, 3.378, 11.101], [-8.634, 0.89, 11.102], [-3.831, 0.89, 11.103], [-13.435, 0.89, 11.102], [-5.27, 4.319, 12.52], [-0.466, 4.31, 12.519], [-10.078, 4.317, 12.516], [-6.627, 1.806, 12.403], [-1.83, 1.803, 12.405], [-11.43, 1.806, 12.404], [-8.225, 0.31, 13.909], [-3.424, 0.313, 13.941], [-13.018, 0.302, 13.916], [-8.652, 2.706, 13.867], [-3.848, 2.711, 13.873], [-13.451, 2.7, 13.899], [-9.641, 4.209, 14.318], [-4.845, 4.21, 14.328], [-0.038, 4.211, 14.325], [-7.193, 1.726, 14.033], [-2.39, 1.73, 14.037], [-11.989, 1.722, 14.034], [-6.32, 3.141, 14.6], [-1.513, 3.145, 14.6], [-11.114, 3.139, 14.598], [-5.908, 0.686, 14.65], [-1.097, 0.691, 14.644], [-10.703, 0.684, 14.652], [-9.118, 4.087, 15.926], [-4.337, 4.083, 15.938], [-13.934, 4.11, 15.938], [-10.761, 7.551, 18.523], [-9.318, 5.06, 18.551], [-13.636, 7.542, 18.525], [-12.194, 5.052, 18.53], [-16.519, 7.547, 18.517], [-15.087, 5.053, 18.538], [-19.403, 7.54, 18.535], [-17.95, 5.056, 18.531], [-22.27, 7.541, 18.52], [-20.839, 5.043, 18.538], [-10.758, 4.199, 21.006], [-9.317, 6.701, 21.002], [-13.638, 4.201, 21.004], [-12.199, 6.703, 21.008], [-16.519, 4.198, 21.002], [-15.077, 6.703, 21.006], [-19.398, 4.199, 21.006], [-17.958, 6.7, 21.004], [-22.28, 4.197, 21.006], [-20.84, 6.702, 21.012], [-10.76, 5.858, 23.448], [-9.32, 3.357, 23.448], [-13.641, 5.858, 23.448], [-12.2, 3.357, 23.448], [-16.522, 5.858, 23.448], [-15.081, 3.357, 23.448], [-19.403, 5.858, 23.448], [-17.962, 3.357, 23.448], [-22.284, 5.858, 23.448], [-20.843, 3.357, 23.448], [-10.76, 7.525, 25.815], [-9.32, 5.024, 25.815], [-13.641, 7.525, 25.815], [-12.2, 5.024, 25.815], [-16.522, 7.525, 25.815], [-15.081, 5.024, 25.815], [-19.403, 7.525, 25.815], [-17.962, 5.024, 25.815], [-22.284, 7.525, 25.815], [-20.843, 5.024, 25.815]]}, "structure_relaxed_by_DFT": {"cell_angstrom": [[0.0, 5.002, 0.0], [-14.405, 0.0, 0.0], [0.0, 0.0, 31.315]], "elements": ["F", "F", "F", "F", "F", "F", "F", "F", "F", "Al", "Al", "Al", "Al", "Al", "Al", "F", "F", "F", "F", "F", "F", "F", "F", "F", "F", "F", "F", "F", "F", "F", "F", "F", "F", "Al", "Al", "Al", "Al", "Al", "Al", "F", "F", "F", "F", "F", "F", "F", "F", "F", "F", "F", "F", "F", "F", "F", "F", "F", "F", "Al", "Al", "Al", "Al", "Al", "Al", "F", "F", "F", "F", "F", "F", "F", "F", "F", "Au", "Au", "Au", "Au", "Au", "Au", "Au", "Au", "Au", "Au", "Au", "Au", "Au", "Au", "Au", "Au", "Au", "Au", "Au", "Au", "Au", "Au", "Au", "Au", "Au", "Au", "Au", "Au", "Au", "Au", "Au", "Au", "Au", "Au", "Au", "Au", "Au", "Au", "Au", "Au"], "positions_angstrom": [[-6.719, 2.199, 5.5], [-1.917, 2.199, 5.5], [-11.52, 2.199, 5.5], [-8.314, 0.629, 6.813], [-3.512, 0.629, 6.813], [-13.115, 0.629, 6.813], [-8.71, 3.173, 6.856], [-3.908, 3.173, 6.856], [-13.511, 3.173, 6.856], [-9.601, 4.584, 7.382], [-4.8, 4.584, 7.382], [-14.403, 4.584, 7.382], [-7.235, 2.1, 7.082], [-2.433, 2.1, 7.082], [-12.036, 2.1, 7.082], [-6.246, 3.596, 7.564], [-1.445, 3.596, 7.564], [-11.048, 3.596, 7.564], [-5.834, 0.99, 7.54], [-1.032, 0.99, 7.54], [-10.636, 0.99, 7.54], [-7.662, 2.004, 8.924], [-2.861, 2.004, 8.924], [-12.464, 2.004, 8.924], [-9.056, 4.514, 9.027], [-4.255, 4.514, 9.027], [-13.858, 4.514, 9.027], [-5.759, 2.928, 10.357], [-0.957, 2.928, 10.357], [-10.56, 2.928, 10.357], [-6.245, 0.427, 10.357], [-1.443, 0.427, 10.357], [-11.046, 0.427, 10.357], [-7.202, 1.911, 10.707], [-2.401, 1.911, 10.707], [-12.004, 1.911, 10.707], [-9.603, 4.412, 10.707], [-4.802, 4.412, 10.707], [0.0, 4.412, 10.707], [-8.159, 3.385, 11.068], [-3.358, 3.384, 11.069], [-12.961, 3.384, 11.07], [-8.637, 0.896, 11.069], [-3.836, 0.895, 11.069], [-13.441, 0.896, 11.068], [-5.263, 4.323, 12.488], [-0.453, 4.306, 12.492], [-10.065, 4.327, 12.486], [-6.648, 1.81, 12.394], [-1.851, 1.813, 12.395], [-11.465, 1.816, 12.4], [-8.226, 0.335, 13.878], [-3.426, 0.336, 13.881], [-13.018, 0.316, 13.862], [-8.637, 2.734, 13.827], [-3.841, 2.736, 13.849], [-13.445, 2.716, 13.925], [-9.624, 4.222, 14.312], [-4.83, 4.23, 14.317], [-0.028, 4.231, 14.327], [-7.192, 1.744, 14.044], [-2.394, 1.748, 14.047], [-11.991, 1.732, 14.058], [-6.301, 3.159, 14.563], [-1.5, 3.162, 14.571], [-11.088, 3.149, 14.56], [-5.9, 0.696, 14.606], [-1.097, 0.7, 14.593], [-10.696, 0.685, 14.612], [-9.084, 4.107, 15.895], [-4.304, 4.12, 15.904], [-13.919, 4.177, 15.922], [-10.77, 7.543, 18.467], [-9.323, 5.057, 18.504], [-13.636, 7.522, 18.446], [-12.194, 5.045, 18.466], [-16.52, 7.546, 18.463], [-15.091, 5.048, 18.486], [-19.408, 7.532, 18.491], [-17.955, 5.058, 18.494], [-22.277, 7.533, 18.487], [-20.848, 5.041, 18.486], [-10.764, 4.194, 20.89], [-9.324, 6.702, 20.896], [-13.64, 4.194, 20.88], [-12.205, 6.697, 20.891], [-16.517, 4.194, 20.891], [-15.076, 6.701, 20.89], [-19.401, 4.198, 20.893], [-17.959, 6.702, 20.897], [-22.286, 4.195, 20.897], [-20.842, 6.698, 20.906], [-10.76, 5.855, 23.277], [-9.32, 3.354, 23.277], [-13.641, 5.855, 23.277], [-12.201, 3.354, 23.277], [-16.522, 5.855, 23.277], [-15.082, 3.354, 23.277], [-19.403, 5.855, 23.277], [-17.962, 3.354, 23.277], [-22.284, 5.855, 23.277], [-20.843, 3.354, 23.277], [-10.76, 7.522, 25.644], [-9.32, 5.021, 25.644], [-13.641, 7.522, 25.644], [-12.201, 5.021, 25.644], [-16.522, 7.522, 25.644], [-15.082, 5.021, 25.644], [-19.403, 7.522, 25.644], [-17.962, 5.021, 25.644], [-22.284, 7.522, 25.644], [-20.844, 5.021, 25.644]]}, "run_times": ["search of a film's placings with PET-MAD (112 atoms): 100 s on 16 vCPUs (Intel Xeon).", "r²SCAN+rVV10 relaxation of a slab, 5 runs (40 to 112 atoms): 46 to 297 s each on 16 vCPUs (AMD EPYC).", "r²SCAN+rVV10 levels of a slab (112 atoms): 61 s on 16 vCPUs (AMD EPYC)."]}